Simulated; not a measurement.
{"formula": "C13H10N2O", "space_group": "P2_1", "property": "Bader charges", "method": {"name": "r²SCAN+rVV10, with Bader's analysis of the density", "program": "our DFT code", "known_error": "In our tests on over 100 crystals, our DFT code's and VASP's mean charges of an element differed by 0.01 e in the median, and by about 0.3 e at most, in perchlorates, where our DFT code's match a calculation with all the electrons."}, "notes": ["Sites are numbered by element in the order of the structure's list, and are given only where an element's atoms differ by 0.05 e or more.", "A Bader charge is not an oxidation state: in a salt it's usually smaller, and in an alloy it also counts how the atoms share the space.", "Our own script averages the atoms' charges, and gives any maximum of the density on a bond between two like atoms of a non-metal or metalloid to those atoms.", "The remaining notes are on the crystal's structure and ground state.", "In a crystal of molecules, the gap in r²SCAN+rVV10 was typically 35 to 45% narrower than by G₀W₀ in our tests."], "values": {"mean_charges_e": {"C": 0.18, "H": 0.15, "O": -1.23, "N": -1.32}, "charges_of_unlike_sites_e": {"C1": -0.02, "C2": 0.02, "C3": -0.02, "C4": 0.56, "C5": 1.05, "C6": -0.03, "C7": 0.45, "C8": -0.01, "C9": -0.01, "C10": 0.4, "C11": -0.03, "C12": 0.0, "C13": -0.03, "H1": 0.05, "H2": 0.63, "H3": 0.05, "H4": 0.05, "H5": 0.04, "H6": 0.04, "H7": 0.07, "H8": 0.05, "H9": 0.51, "H10": 0.02, "N1": -1.28, "N2": -1.35}, "mean_basin_volumes_Å3": {"C": 9.9, "H": 5.7, "O": 15.6, "N": 14.2}}, "structure": {"cell": {"a": 3.708, "b": 21.925, "c": 5.707, "beta": 93.43}, "sites": [["C", "2a", 0.0176, 0, 0.1252], ["C", "2a", 0.0371, 0.3944, 0.7582], ["C", "2a", 0.0912, 0.4409, 0.9244], ["C", "2a", 0.138, 0.9085, 0.4617], ["C", "2a", 0.1545, 0.3325, 0.8049], ["C", "2a", 0.1824, 0.0137, 0.3449], ["C", "2a", 0.249, 0.2358, 0.7618], ["C", "2a", 0.2427, 0.9684, 0.5121], ["C", "2a", 0.2696, 0.1755, 0.6863], ["C", "2a", 0.3978, 0.2523, 0.9863], ["C", "2a", 0.4169, 0.651, 0.938], ["C", "2a", 0.4333, 0.7108, 0.86], ["C", "2a", 0.4383, 0.1338, 0.8389], ["H", "2a", 0.0235, 0.5354, 1.0061], ["H", "2a", 0.1052, 0.825, 0.5546], ["H", "2a", 0.1563, 0.1621, 0.5145], ["H", "2a", 0.2177, 0.4301, 0.0953], ["H", "2a", 0.2693, 0.0599, 0.3846], ["H", "2a", 0.286, 0.6168, 0.8249], ["H", "2a", 0.3219, 0.7243, 0.6879], ["H", "2a", 0.373, 0.9784, 0.6827], ["H", "2a", 0.4281, 0.3403, 0.143], ["H", "2a", 0.4607, 0.0866, 0.7849], ["O", "2a", 0.2054, 0.8648, 0.6248], ["N", "2a", 0.0995, 0.2868, 0.6529], ["N", "2a", 0.3318, 0.3137, 0.0076]], "relaxed_in": "r²SCAN+rVV10", "starting_structure": "a measured one from the Crystallography Open Database"}, "ground_state": {"method": "r²SCAN+rVV10", "program": "our DFT code", "energy_above_hull_meV_per_atom": 167, "magnetic_order": "none"}, "run_times": {"this_property": ["Our DFT code, r²SCAN+rVV10 single point with Bader charges (52 atoms, 120 k-points): 32 s on 16 vCPUs (AMD EPYC)."]}}